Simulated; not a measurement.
{"formula": "Ca2RhPd3As4", "space_group": "P-4m2", "property": "orbital make-up of the electronic states", "method": {"name": "r²SCAN, with Löwdin's projections of the states", "program": "our DFT code", "known_error": "In our tests on 61 crystals, our DFT code and VASP agreed within 0.05 eV on a centre and 1 point on a share nine times in ten, but another choice of orbitals often changes a share by 10 to 60% of itself, and typically moves a centre by 0.1 eV, or by 0.3 for an early metal's d and 0.7 for a metal's p."}, "notes": ["Our DFT code projects the states on free atoms' orbitals, made orthogonal by Löwdin's method, and our own script averages over energy, so counts and shares are approximate.", "A shell's centre is the mean energy of the middle 80% of its filled states, over all its element's atoms, and its marks are the means around their 10% and 90% points. Its count includes its share of the bonds, so a formally empty shell has one too.", "Energies are from the Fermi level, and states are counted down to −12 eV, or −17 for As 4s and As 4p. A shell may have gaps between its marks, so its centre is a mean and needn't be a level. Weight in a distant band can pull a mark far out, and the centre too.", "Densities of states are of both spins, and are converged to about 5%, except beside narrow peaks and in dips. Those at the Fermi level are averaged over about 0.1 eV, so beside a steep edge they take in its tail.", "The rest of the states lies in shells that aren't named, such as most elements' outer s, or in no orbital, as between the atoms. Most metals' empty p shells aren't projected on, so their neighbours' counts and shares take in part of that weight.", "The empty d shell of Ca is projected on for the shares, and not for the counts.", "The d shell of Ca is wide enough to take in part of the neighbours' states, so its weight at the Fermi level can be too high."], "values": {"filled_shells": {"Rh 4d": {"electrons_per_atom": 8.4, "centre_eV": -2.62, "lower_mark_eV": -4.9, "upper_mark_eV": -0.7}, "Pd 4d": {"electrons_per_atom": 9.3, "centre_eV": -3.7, "lower_mark_eV": -5.5, "upper_mark_eV": -1.8}, "As 4s": {"electrons_per_atom": 1.7, "centre_eV": -11.53, "lower_mark_eV": -12.8, "upper_mark_eV": -4.8}, "As 4p": {"electrons_per_atom": 3.8, "centre_eV": -3.96, "lower_mark_eV": -6.1, "upper_mark_eV": -0.7}}, "states_at_the_fermi_level_per_eV_per_atom": 0.57, "mean_states_per_eV_per_atom_in_ranges_from_the_fermi_level": {"−1.5 to 0 eV": 0.52, "−0.3 to 0 eV": 0.6, "0 to 0.3 eV": 0.47, "0 to 1.5 eV": 0.39}, "shares_at_the_fermi_level_percent": {"As 4p": 35, "Rh 4d": 24, "Pd 4d": 18, "Ca 3d": 12, "As 4s": 4, "the rest": 7}, "states_at_the_fermi_level_per_eV_per_atom_of_its_element": {"Ca 3d": 0.33, "Rh 4d": 1.38, "Pd 4d": 0.34, "As 4s": 0.053, "As 4p": 0.5}}, "structure": {"cell": {"a": 4.289, "c": 10.223}, "sites": [["Ca", "2g", 0, 0.5, 0.2499], ["Rh", "1a", 0, 0, 0], ["Pd", "1b", 0.5, 0.5, 0], ["Pd", "2g", 0, 0.5, 0.6331], ["As", "1c", 0.5, 0.5, 0.5], ["As", "1d", 0, 0, 0.5], ["As", "2g", 0, 0.5, 0.8709]], "relaxed_in": "r²SCAN", "starting_structure": "a calculated one from the Alexandria database"}, "ground_state": {"method": "r²SCAN", "program": "our DFT code", "energy_above_hull_meV_per_atom": 82, "magnetic_order": "none"}, "notes_on_the_results": {"notes": ["Within 1.5 eV of the Fermi level the density of states, per eV and atom and averaged over about 0.1 eV, is highest (0.61) at −0.25 eV. Within 1.5 eV of the Fermi level it is lowest (0.29) at the upper end of that range."]}, "run_times": {"this_property": ["Our DFT code, r²SCAN single point with density of states, 2 runs (10 atoms, 256 k-points, 1,575-point k-mesh for the density of states): 31 to 35 s each on 16 vCPUs (AMD EPYC).", "Of these, the runs added for the analysis of the shells (methods run: r²SCAN) used 9.3 vCPU-minutes.", "Of these, the runs added for the analysis of the Fermi level (methods run: r²SCAN) used 8.3 vCPU-minutes.", "A calculation may also rest on runs that weren't added for it."]}}